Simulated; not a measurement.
{"formula": "Y2Co7", "space_group": "R-3m", "property": "vacancy", "of": {"defect": "Co vacancy", "charge": 0}, "method": {"name": "r²SCAN supercell, relaxed in a fixed cell", "program": "dft", "known_error": "In 25 pure metals the vacancy's energy was 0.3 eV from the measured one on average and up to 1.1 eV off; no alloy or metallic compound was checked, and of magnetic compounds only two oxides, whose O vacancies were 0.3 and 0.9 eV too high."}, "notes": ["An element's sites are numbered in the order in which the structure lists them.", "The remaining notes are on the crystal's structure and ground state.", "r²SCAN puts the magnetic metals Cr, Fe and Co too low in energy beside many of their compounds, so one that has been made can seem unstable, most of all where that element is among its competing phases.", "r²SCAN can give a metal moments that are too large, or that the real one lacks, and can choose the wrong order."], "values": {"formation_energy_with_its_atom_put_in_its_element_eV": null, "element_as": null, "change_of_net_moment_muB": null}, "structure": {"cell": {"a": 5.018, "c": 35.619}, "sites": [["Y", "6c", 0, 0, 0.3504], ["Y", "6c", 0, 0, 0.4481], ["Co", "3a", 0, 0, 0], ["Co", "6c", 0, 0, 0.1145], ["Co", "6c", 0, 0, 0.2234], ["Co", "9d", 0.5, 0, 0.5], ["Co", "18h", 0.1615, 0.8385, 0.9416]], "relaxed_in": "r²SCAN", "starting_structure": "a calculated one from the Materials Project"}, "ground_state": {"method": "r²SCAN", "program": "dft", "energy_above_hull_meV_per_atom": 35, "magnetic_order": "ferromagnetic"}, "notes_on_the_results": {"notes": ["Its energy isn't settled. The crystal itself has a lower form, into which the defect lets it relax. With the atom put back, the supercell of 72 atoms relaxes to 4 meV per atom under the crystal, or 0.30 eV in all. There Co has moved furthest, by 0.11 Å, and to within 0.1 Å the space group is C2/m. In a metal, so small a gain may come from the sampling of k-points. In a supercell of 72 atoms that repeats every 10.0 Å, the calculation gave 1.29 eV for the vacancy on Co2, against ferromagnetic fcc Co (space group Fm-3m, lower in r²SCAN than its usual form). The vacancy is set against the supercell relaxed without it, which lies 0.30 eV under the undistorted crystal. The cell's net moment changed by −1.76 μB. A lone vacancy's energy in this crystal may be very different, so nothing here counts as a value. A learned potential (PET-OMat) gave DFT its first guess."]}, "run_times": {"this_property": ["The learned potential PET-OMat, relaxations of a supercell with a vacancy (71 atoms, 5 defect positions): 76 s on 16 vCPUs (AMD EPYC).", "r²SCAN relaxation in a fixed cell, 7 runs (16 k-points, spin-polarised): from 1.9 min (71 atoms, 7 steps) to 11 min (72 atoms, 14 steps) on 16 vCPUs (AMD EPYC), summing to 34 min.", "r²SCAN single point (18 atoms, 784 k-points, spin-polarised): 41 s on 16 vCPUs (AMD EPYC).", "r²SCAN single point (18 atoms, 64 k-points, spin-polarised): 14 s on 4 vCPUs (AMD EPYC).", "r²SCAN single point, 8 runs (spin-polarised): from 52 s (71 atoms, 16 k-points) to 21 min (72 atoms, 196 k-points) on 16 vCPUs (AMD EPYC), summing to 48 min.", "Together these used 23 vCPU-hours.", "Its runs, timed or not, include those on the perfect crystal, but not any shared ones behind its element's energy."]}}